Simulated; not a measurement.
{"formula": "Cs2LiH3", "space_group": "Cmcm", "property": "refractive index and optical absorption", "method": {"name": "r²SCAN by independent particles, moved to HSE06's gap, without excitons, local fields, phonons or spin–orbit coupling", "program": "dft", "known_error": "In our tests on 54 crystals with direct gaps over 1.2 eV, it missed the refractive index measured below the gap by 3% on average, while Abbe numbers were about a quarter too high, and absorption near the edge was often only half the measured."}, "notes": ["Coordinates of k are in the reciprocal axes of the conventional cell.", "The remaining notes are on the crystal's structure and ground state.", "The gap in r²SCAN is typically 20 to 30% too narrow, by our tests."], "values": {"refractive_index_at_long_wavelengths": 1.7, "electronic_permittivity": 2.88, "refractive_index_at_589_nm": 1.75, "refractive_index_at_589_nm_by_polarisation": {"along a": 1.76, "along b": 1.74, "along c": 1.75}, "birefringence_at_long_wavelengths": 0.01, "birefringence_at_589_nm": 0.014, "abbe_number": 18, "onset_of_direct_absorption_at_1_per_μm_eV": 4.08, "onset_above_band_gap_eV": 0.06, "onset_of_direct_absorption_at_10_per_μm_eV": 4.25, "direct_absorption_at_589_nm_per_μm": 0, "efficiency_of_an_ideal_solar_cell_0.5_μm_thick_by_direct_absorption_percent": 0.0}, "structure": {"cell": {"a": 13.979, "b": 6.652, "c": 6.26}, "sites": [["Cs", "8g", 0.147, 0.243, 0.25], ["Li", "4c", 0, 0.8288, 0.25], ["H", "4a", 0, 0, 0], ["H", "8g", 0.126, 0.7075, 0.25]], "relaxed_in": "r²SCAN", "starting_structure": "a calculated one from the Alexandria database"}, "ground_state": {"method": "r²SCAN", "program": "dft", "energy_above_hull_meV_per_atom": 23, "magnetic_order": "none"}, "notes_on_the_results": {"notes": ["Every transition is moved up by 0.59 eV, which makes the least direct gap 4.07 eV, as in HSE06. The band gap in HSE06 is 4.02 eV, and without phonons nothing is absorbed between the two.", "The transition across r²SCAN's least direct gap, at a point near k = (0.47, 0.5, 0.45), is weak: its Kane energy 2|p|²/m is 0.79 eV, as a mean over polarisations (1.4 along a, 0.16 along b and 0.80 along c). Several states lie at each end, and the Kane energy is summed over those at one end. The first transition at that point whose mean Kane energy is 1 eV or more lies 0.83 eV higher.", "The polarisations' onsets lie close together: their spread, from where one reaches 1 per μm to where all do, is 0.08 eV.", "Up to 11 eV, the mean ε₂, smoothed by 0.1 eV, has peaks of 2.6 at 5.1 eV and 4.1 at 6.8 eV.", "The onsets share the error of HSE06's gap. In our tests on crystals other than halides to which it gave 4 to 6 eV, HSE06 missed 14 measured band gaps by 0.4 eV on average, nearly always too narrow, and 28 edges of absorption by as much, either way."]}, "run_times": {"this_property": ["HSE06 single point with band energies (12 atoms, 3×3×3 k-mesh, bands at 7 k-points): 21 s on 16 vCPUs (Intel Xeon).", "r²SCAN single point with independent-particle optics (12 atoms, 72 k-points, 36-point k-mesh for the optics, 78 bands, k·p interpolation between the k-points): 26 s on 4 vCPUs (Intel Xeon).", "r²SCAN single point with independent-particle optics (12 atoms, 72 k-points, 1 k-point for the optics, 25 empty bands): 19 s on 4 vCPUs (Intel Xeon).", "Together these used 8.6 vCPU-minutes."]}}